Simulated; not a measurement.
{"formula": "CoAgZn2", "space_group": "P4/mmm", "property": "Bader charges", "method": {"name": "r²SCAN, with Bader's analysis of the density", "program": "our DFT code", "known_error": "In our tests on over 100 crystals, our DFT code's and VASP's mean charges of an element differed by 0.01 e in the median, and by about 0.3 e at most, in perchlorates, where our DFT code's match a calculation with all the electrons."}, "notes": ["A Bader charge is not an oxidation state: in a salt it's usually smaller, and in an alloy it also counts how the atoms share the space.", "Our own script averages the atoms' charges, and gives any maximum of the density on a bond between two like atoms of a non-metal or metalloid to those atoms.", "Electrons between the atoms, as in an electride, count as an atom's unless the density has a maximum there.", "The remaining notes are on the crystal's structure and ground state.", "r²SCAN puts the magnetic metals Cr, Fe and Co too low in energy beside many of their compounds, so one that has been made can seem unstable, most of all where that element is among its competing phases.", "r²SCAN can give a metal moments that are too large, or that the real one lacks, and can choose the wrong order."], "structure": {"cell": {"a": 2.961, "c": 6.263}, "sites": [["Co", "1a", 0, 0, 0], ["Ag", "1b", 0, 0, 0.5], ["Zn", "2h", 0.5, 0.5, 0.2157]], "relaxed_in": "r²SCAN", "starting_structure": "a calculated one from the Alexandria database"}, "values": {"mean_charges_e": {"Co": -0.12, "Ag": -0.23, "Zn": 0.18}, "mean_basin_volumes_Å3": {"Co": 12.6, "Ag": 17.4, "Zn": 12.4}}, "ground_state": {"method": "r²SCAN", "program": "our DFT code", "energy_above_hull_meV_per_atom": 52, "magnetic_order": "antiferromagnetic"}, "run_times": {"this_property": ["Our DFT code, r²SCAN single point with Bader charges (8 atoms, 810 k-points, spin-polarised): 57 s on 4 vCPUs (AMD EPYC)."]}}